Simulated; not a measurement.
{"formula": "GdYO2Te", "space_group": "I4mm", "property": "band gap", "method": {"name": "HSE06, without phonons or spin–orbit coupling, but for the values that name the coupling", "program": "dft", "known_error": "In our tests on 150 semiconductors to which it gave 1 to 4 eV, HSE06 missed the measured gap by 0.3 eV on average, and was up to about 1 eV too narrow in ionic ones."}, "notes": ["Whether the gap is direct is judged in the zone of the magnetic cell, which is twice as large as the crystal's primitive cell and folds its bands.", "That is with the moments along c, and is only an estimate, since a magnet's band edges may be other states in the two methods.", "The remaining notes are on the crystal's structure and ground state.", "r²SCAN can choose the wrong magnetic order, or give one to a crystal that really has none."], "values": {"band_gap_eV": 1.82, "gap_type": "indirect", "least_direct_gap_eV": 2.19, "band_gap_with_spin_orbit_eV": 1.79}, "structure": {"cell": {"a": 3.943, "c": 12.542}, "sites": [["Gd", "2a", 0, 0, 0], ["Y", "2a", 0, 0, 0.3245], ["O", "4b", 0, 0.5, 0.4096], ["Te", "2a", 0, 0, 0.6618]], "relaxed_in": "r²SCAN", "starting_structure": "a calculated one from the Open Quantum Materials Database"}, "ground_state": {"method": "r²SCAN", "program": "dft", "energy_above_hull_meV_per_atom": 1, "band_gap_eV": 1.59, "band_gap_with_spin_orbit_eV": 1.56, "magnetic_order": "antiferromagnetic"}, "notes_on_the_results": {"notes": ["The gap with spin–orbit coupling is HSE06's, less the 0.03 eV that the coupling takes from the gap in r²SCAN on this structure."]}, "run_times": {"this_property": ["HSE06 single point with band energies (10 atoms, 36 k-points, bands at 1 k-point, spin-polarised): 28 s on 16 vCPUs (Intel Xeon).", "PBEsol+U single point (10 atoms, 3×3×3 k-mesh, spin-polarised): 10 s on 4 vCPUs (Intel Xeon).", "HSE06 single point (10 atoms, 36 k-points, spin-polarised): 28 s on 16 vCPUs (Intel Xeon).", "Together these used 16 vCPU-minutes."]}}